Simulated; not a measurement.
{"formula": "MnTiO3", "space_group": "R-3", "property": "the electronic and static permittivities, Born charges and optical vibrations at Γ", "method": {"name": "the dielectric response, starting from the crystal as relaxed in B3LYP", "program": "our DFT code", "run_in": "B3LYP", "as_run": ["Our DFT code calculated the response to a field and the vibrations at Γ by perturbation theory in B3LYP, for the relaxed crystal, in its magnetic order. The force constants come from a coarser k-mesh than usual, on which soft polar vibrations come out too soft."], "by_quantity": ["birefringence: B3LYP, of the electrons alone, at long wavelengths; in size", "refractive index: B3LYP, of the electrons alone, at long wavelengths"], "in_general": "Perturbation theory gives the electronic permittivity and, except in most magnets, the Born charges. Where it can't take the ground state's functional, another stands in. Harmonic vibrations give the ions' part. Against measurements, r²SCAN's electronic permittivity was typically 5% off (HSE06's 2%), at worst 31% high or 66% low, and the top frequency 3%. Across 120 crystals, r²SCAN's static permittivity was typically 4% off below 20, and 21% above. Our DFT code gives the electrons' response and force constants. A repeat uses VASP. Our own scripts take slopes where runs give only forces or Berry phases, impose symmetry and sum rules, find the modes, and apply Gonze and Lee's formulas."}, "notes": ["Our DFT code calculated the response to a field and the vibrations at Γ by perturbation theory in B3LYP, for the relaxed crystal, in its magnetic order. The force constants come from a coarser k-mesh than usual, on which soft polar vibrations come out too soft."], "values": {"electronic_permittivity": 5.13, "static_permittivity": 24.4, "refractive_index": 2.265, "birefringence": 0.188, "lowest_optical_vibration_at_Γ_in_cm⁻¹": 153, "highest_vibration_at_Γ_without_the_longitudinal_shift_in_cm⁻¹": 684, "highest_vibration_at_Γ_with_the_longitudinal_shift_in_cm⁻¹": 749}, "structure": {"cell": {"a": 5.157, "c": 14.444}, "sites": [["Mn", "6c", 0, 0, 0.141], ["Ti", "6c", 0, 0, 0.3533], ["O", "18f", 0.0125, 0.376, 0.9232]], "relaxed_in": "B3LYP", "starting_structure": "a measured one from the Crystallography Open Database"}, "notes_on_the_results": {"notes": ["Electronic permittivity ε∞, with the ions held: 5.41 in the plane of a and b and 4.57 along c, with a mean of 5.13. Well below the gap and above the vibrations, the mean gives a refractive index of 2.265, and the birefringence is 0.188, with the lower index for a field along c.", "Born charges in e, as means over directions: Mn +2.66, Ti +5.00 (principal values +3.50, +5.75 and +5.75), O −2.55 (principal values −3.81, −2.44 and −1.40).", "Static permittivity, with the ions free and the cell held: 27.6 in the plane of a and b and 17.8 along c, with a mean of 24.4. Of the 19.2 that the ions add to the mean, 7.79 comes from the vibration at 268 cm⁻¹ (kinetic energy 69% O and 26% Ti), 3.44 from that at 205 cm⁻¹ (56% Mn and 40% O) and 3.14 from that at 194 cm⁻¹ (58% Mn, 22% O and 20% Ti). The polar vibrations' mean frequency, weighted by what each adds and taken over inverse squares, is 254 cm⁻¹.", "Optical vibrations at Γ, without the longitudinal shift, run from 153 to 684 cm⁻¹, and number 27. The lowest one's kinetic energy is 90% Mn, and the highest one's 98% O. With the field that a long polar wave brings, the highest frequency in any direction is 749 cm⁻¹, and that vibration's kinetic energy is 68% O and 30% Ti."]}, "run_times": {"this_calculation": ["Our DFT code, B3LYP DFPT Γ-point phonons with their ground state (10 atoms, 50 k-points, spin-polarised): 17 min on 16 vCPUs (Intel Xeon).", "Our DFT code, B3LYP single point (10 atoms, 50 k-points, spin-polarised): 60 s on 16 vCPUs (Intel Xeon).", "Our DFT code, B3LYP DFPT permittivity and Born charges with their ground state (10 atoms, 50 k-points, spin-polarised): 3.3 min on 16 vCPUs (AMD EPYC).", "Together these used 5.7 vCPU-hours."]}}